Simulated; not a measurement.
{"subject": "A step of wet etching: the Si–H bond of SiF₃–H, attacked in water by water, with 3 further water molecules", "context": "The molecule can be a dissolved product of etching. The etchant is met in rinses and every aqueous bath. Clusters and etchants are crossed systematically, so this needn't be a workable etch, and one step's rate isn't a film's etch rate.", "cluster_smiles": "F[Si:1](F)(F)[H:2]", "etchant_smiles": "[OH2:3]", "numbered_atoms": "1 is the centre, 2 leaves it, and 3 or an atom like it attacks. Protons on N, O, S and halogens are free to move, so the names are of the starting forms.", "total_charge": 0, "method": {"search": "A learned potential (OrbMol-v2), with a correction for the solvent that we fitted to DFT, searched at random for the complexes, intermediates and saddles, with protons passing directly or by way of the other molecules. It kept only paths on which the named etchant breaks the named bond, though a water may bind the centre too, and which leave the cluster's other bonds whole. So an attack by another of the molecules, on another bond or on a capping group may be faster. Most of that search ran on a quicker network that we taught to copy the potential, which then refined the lowest. All structures are closed shells, so no path by way of radicals, or of the solid's own electrons and holes, was searched.", "structures_and_vibrations": "B3LYP-D4 in PySCF, in a C-PCM continuum of water with SMD's radii (but at least 2 Å for metals), then converged the lowest candidates, followed each saddle downhill to both its ends by relaxations in short steps, and gave the vibrations, by differences of its forces. Its basis is def2-SVP on H to F, and def2-TZVP on heavier atoms without the main groups' f functions, with diffuse functions on N, chalcogens and halogens. Every structure, vibration and energy here is from DFT or beyond. ", "energies": "Final energies are single points by PySCF, in the def2-TZVPD basis with density fitting, in SMD's continuum of water at 25 °C, with SMD18's radii for Br and I and at least 2 Å for each metal. Elements past Kr have def2's scalar-relativistic core potentials, and there is no other relativity, no spin–orbit coupling and no counterpoise correction. The second continuum is C-PCM, with 1.2 times the van der Waals radii (1.32 Å for H, and at least 2.4 Å for metals) and no surface tensions. The values in a vacuum are on the same structures. There most ions with two or more negative charges don't bind their last electrons, which only the basis holds in. CCSD(T) is a composite estimate of its basis limit in a vacuum, with ωB97M-V's solvation energy added: Hartree–Fock in quadruple zeta, MP2's correlation extrapolated from triple and quadruple zeta (both by PySCF), and Psi4's DLPNO-CCSD(T) less its local MP2 in triple zeta, with its normal cut-offs, but for a tight one on pairs and looser ones on triples. The bases are jun-cc-pV(n+d)Z for H, B to F and Al to Cl, cc-pwCVnZ for the d block, and aug-cc-pwCVnZ less its highest diffuse shell for the heavier p block, with core potentials from Cu on. The d block's outer cores and the heavier p block's d shells are correlated, and other cores are frozen. On 14 small reactions of ours, the local approximation was 0.014 eV (0.6% of their mean size) from canonical CCSD(T) on average, and at most 0.04 eV (3%), and bound every complex a little too weakly.", "charges_and_bond_orders": "Charges, Wiberg's bond orders (both in intrinsic atomic orbitals) and frontier levels are ωB97M-V's in SMD. Atoms are numbered by their lines in that point's own structure, and angles are in degrees.", "free_energies": "A free energy adds to each method's energy the zero-point and thermal terms of a rigid rotor and harmonic oscillator, with Grimme's free-rotor entropy for soft modes, at 1 mol/L. Each state is the lowest arrangement that was found for it, with no symmetry number or entropy of conformers, so values are for one bond. Changes of conformer and of hydrogen bonds, the moves of protons away from an intermediate's centre or within the reactants' and products' complexes, and a metal's uptake of water are all taken to be fast.", "barriers_and_rates": "The barrier is the largest rise in free energy along the path, from the separate reactants, their complex, or any intermediate that is reached before that rise's top. B3LYP-D4, with estimated thermal terms, judges which minima off the path are so reached. But where such a minimum seemed deep enough to raise the barrier, and its way in lay within about 30 kJ/mol of that top, ωB97M-V at 25 °C settles it for all methods. Every method's barrier is along the path that is lowest by ωB97M-V, which needn't be its own lowest. Rates are Eyring's, with no tunnelling or recrossing. The continuum is that of pure water at 25 °C at every temperature, which is a rough stand-in for a hot or concentrated bath, and its own entropy is counted in the energy. Bringing molecules together costs a gas's entropy here, so a barrier from the separate reactants probably grows too fast with temperature, by roughly 15 kJ/mol in 100 K, and these rates give no reliable activation energy."}, "known_errors": "These calculations missed their check against measurements, in every method. On 31 measured rates of molecules in water, ωB97M-V's barriers are 13 kJ/mol (17%) off on average, which is over a hundredfold in rate. It orders 49 of 53 clearly different pairs of molecules' rates rightly, but its differences are about as far off as the measured ones are large. Against 19 etch rates of Si, Ge and their compounds, each taken as one site's barrier, it's 27 kJ/mol (30%) off, and orders only 16 of 21 clear pairs rightly, so it doesn't predict selectivities. Its 22 activation energies are 30 kJ/mol (51%) too low on average. No molecule tested an oxidation, fluoride's attack on Si, or any bond of Si or Ge but Si–O, and nothing tested HfO₂, ZrO₂, a low-k film or any III–V compound but AlN. For Si–Si and Si–H bonds, ωB97M-V's barriers are 4 kJ/mol (5%) off on average against five etch rates of silicon, in baths with no oxidant. In our own tests, three new searches in place of the one, with an earlier and less thorough way of following them up, moved 102 barriers by 4 kJ/mol (6%) on average, 13 of them by over 10, and by at most 26. Converging and vibrating the structures again in a triple-zeta basis on every atom moved 21 smaller cases' barriers by 1.2 kJ/mol (1.4%) on average, and by at most 4. The forces leave out the grid's response. Adding it, on a finer grid, moved 34 structures' free energies by 0.3 kJ/mol on average (0.4% of a typical barrier), and by at most 3.", "separate_reactants": {"about": "The zero of every level is the cluster alone at 1 mol/L, and the etchant together with its waters at 13.8 mol/L, which is pure water's 55.3 shared among such clusters, each in the continuum.", "cluster": {"centre": "Si2", "centre's_charge": 1.9, "centre's_neighbours": [{"atoms": "Si2–H5", "group": "H, which leaves", "length_ang": 1.453, "bond_order": 0.87, "charge": -0.18}, {"atoms": "Si2–F1", "group": "F", "length_ang": 1.59, "bond_order": 0.66, "charge": -0.57, "hydrogen_bonds_accepted": 0, "angle_from_the_leaving_atom": 112}, {"atoms": "Si2–F3", "group": "F", "length_ang": 1.59, "bond_order": 0.66, "charge": -0.57, "hydrogen_bonds_accepted": 0, "angle_from_the_leaving_atom": 112}, {"atoms": "Si2–F4", "group": "F", "length_ang": 1.59, "bond_order": 0.66, "charge": -0.57, "hydrogen_bonds_accepted": 0, "angle_from_the_leaving_atom": 112}], "highest_filled_eV": -13.462, "lowest_empty_eV": 1.014}, "etchant_with_its_waters": {"molecules": "4 H₂O", "highest_filled_eV": -11.552}}, "mechanism": "associative: the centre takes a new group, and the bond breaks afterwards", "lowest_path_found": [{"point": "the reactants' complex", "molecules": "SiHF₃ + 4 H₂O", "free_energy_at_25_C_kJ_per_mol": {"ωB97M-V": 24.3, "PBE0-D3(BJ)": 24.1, "r²SCAN-D4": 22.7, "LC-ωPBE-D3(BJ)": 24.3, "CCSD(T)": 25.8, "ωB97M-V in C-PCM": 29.1}, "energy_without_thermal_terms_by_ωB97M-V_kJ_per_mol": -13.3, "centre": "Si2", "centre's_charge": 1.88, "centre's_neighbours": [{"atoms": "Si2–H5", "group": "H, which leaves", "length_ang": 1.45, "bond_order": 0.87, "charge": -0.18}, {"atoms": "Si2–F1", "group": "F", "length_ang": 1.592, "bond_order": 0.66, "charge": -0.57, "hydrogen_bonds_accepted": 0, "angle_from_the_leaving_atom": 112}, {"atoms": "Si2–F3", "group": "F", "length_ang": 1.59, "bond_order": 0.66, "charge": -0.57, "hydrogen_bonds_accepted": 0, "angle_from_the_leaving_atom": 113}, {"atoms": "Si2–F4", "group": "F", "length_ang": 1.591, "bond_order": 0.66, "charge": -0.57, "hydrogen_bonds_accepted": 0, "angle_from_the_leaving_atom": 112}]}, {"point": "held point 1", "what": "No lower saddle was found for this part, in which Si2–O9 forms. In its place this is the structure relaxed with Si2–O9 held apart, from which DFT falls to the bonded side when it's let go.", "force_left_on_that_bond_eV_per_ang": 0.07, "free_energy_at_25_C_kJ_per_mol": {"ωB97M-V": 23.3, "PBE0-D3(BJ)": 23.9, "r²SCAN-D4": 21.3, "LC-ωPBE-D3(BJ)": 24.3, "CCSD(T)": 24.7, "ωB97M-V in C-PCM": 26.4}, "energy_without_thermal_terms_by_ωB97M-V_kJ_per_mol": -14.3, "note": "By ωB97M-V, with the thermal terms, it lies under a neighbouring minimum, and so is no barrier from that side.", "centre": "Si2", "centre's_charge": 1.88, "centre's_neighbours": [{"atoms": "Si2–H5", "group": "H, which leaves", "length_ang": 1.452, "bond_order": 0.87, "charge": -0.18}, {"atoms": "Si2–F1", "group": "F", "length_ang": 1.593, "bond_order": 0.66, "charge": -0.57, "hydrogen_bonds_accepted": 0, "angle_from_the_leaving_atom": 111}, {"atoms": "Si2–F3", "group": "F", "length_ang": 1.589, "bond_order": 0.66, "charge": -0.57, "hydrogen_bonds_accepted": 0, "angle_from_the_leaving_atom": 113}, {"atoms": "Si2–F4", "group": "F", "length_ang": 1.59, "bond_order": 0.66, "charge": -0.57, "hydrogen_bonds_accepted": 0, "angle_from_the_leaving_atom": 113}, {"atoms": "Si2–O9", "group": "OH₂", "length_ang": 3.368, "bond_order": 0, "charge": -0.79, "hydrogen_bonds_accepted": 1, "angle_from_the_leaving_atom": 70}]}, {"point": "intermediate 1", "what": "an adduct", "molecules": "SiH₃OF₃ + 3 H₂O", "free_energy_at_25_C_kJ_per_mol": {"ωB97M-V": 7.8, "PBE0-D3(BJ)": 5.9, "r²SCAN-D4": 1.2, "LC-ωPBE-D3(BJ)": 4.0, "CCSD(T)": 15.9, "ωB97M-V in C-PCM": 13.4}, "energy_without_thermal_terms_by_ωB97M-V_kJ_per_mol": -37.5, "centre": "Si2", "centre's_charge": 1.8, "centre's_neighbours": [{"atoms": "Si2–H5", "group": "H, which leaves", "length_ang": 1.472, "bond_order": 0.83, "charge": -0.25}, {"atoms": "Si2–F1", "group": "F", "length_ang": 1.697, "bond_order": 0.5, "charge": -0.66, "hydrogen_bonds_accepted": 0, "angle_from_the_leaving_atom": 92}, {"atoms": "Si2–F3", "group": "F", "length_ang": 1.639, "bond_order": 0.6, "charge": -0.6, "hydrogen_bonds_accepted": 0, "angle_from_the_leaving_atom": 120}, {"atoms": "Si2–F4", "group": "F", "length_ang": 1.696, "bond_order": 0.5, "charge": -0.66, "hydrogen_bonds_accepted": 0, "angle_from_the_leaving_atom": 92}, {"atoms": "Si2–O7", "group": "OH₂", "length_ang": 1.727, "bond_order": 0.57, "charge": -0.73, "hydrogen_bonds_accepted": 0, "angle_from_the_leaving_atom": 124}]}, {"point": "saddle 1", "what": "Between the two ends of its descents, H12 moves from O7 to O9.", "unstable_mode_per_cm": "483i", "that_mode_mostly_changes": ["O9–H12", "O7–H12"], "free_energy_at_25_C_kJ_per_mol": {"ωB97M-V": 5.0, "PBE0-D3(BJ)": 1.4, "r²SCAN-D4": -5.8, "LC-ωPBE-D3(BJ)": -0.2, "CCSD(T)": 16.6, "ωB97M-V in C-PCM": 14.0}, "energy_without_thermal_terms_by_ωB97M-V_kJ_per_mol": -32.3, "note": "By ωB97M-V, with the thermal terms, it lies under a neighbouring minimum, and so is no barrier from that side.", "centre": "Si2", "centre's_charge": 1.78, "centre's_neighbours": [{"atoms": "Si2–H5", "group": "H, which leaves", "length_ang": 1.472, "bond_order": 0.83, "charge": -0.25}, {"atoms": "Si2–F1", "group": "F", "length_ang": 1.701, "bond_order": 0.5, "charge": -0.66, "hydrogen_bonds_accepted": 0, "angle_from_the_leaving_atom": 91}, {"atoms": "Si2–F3", "group": "F", "length_ang": 1.726, "bond_order": 0.47, "charge": -0.63, "hydrogen_bonds_accepted": 1, "angle_from_the_leaving_atom": 90}, {"atoms": "Si2–F4", "group": "F", "length_ang": 1.641, "bond_order": 0.59, "charge": -0.61, "hydrogen_bonds_accepted": 0, "angle_from_the_leaving_atom": 120}, {"atoms": "Si2–O7", "group": "OH", "length_ang": 1.701, "bond_order": 0.62, "charge": -0.79, "hydrogen_bonds_accepted": 1, "angle_from_the_leaving_atom": 124}], "other_changing_bonds": [{"atoms": "O7–H12", "length_ang": 1.214, "bond_order": 0.4}, {"atoms": "O9–H12", "length_ang": 1.199, "bond_order": 0.42}], "other_imaginary_modes_counted_as_real_per_cm": ["44i"]}, {"point": "intermediate 2", "what": "an adduct", "molecules": "SiH₂OF₃⁻ + H₃O⁺ + 2 H₂O", "free_energy_at_25_C_kJ_per_mol": {"ωB97M-V": 10.1, "PBE0-D3(BJ)": 8.1, "r²SCAN-D4": 2.1, "LC-ωPBE-D3(BJ)": 8.0, "CCSD(T)": 22.3, "ωB97M-V in C-PCM": 23.4}, "energy_without_thermal_terms_by_ωB97M-V_kJ_per_mol": -43.7, "centre": "Si2", "centre's_charge": 1.76, "centre's_neighbours": [{"atoms": "Si2–H5", "group": "H, which leaves", "length_ang": 1.473, "bond_order": 0.83, "charge": -0.24}, {"atoms": "Si2–F1", "group": "F", "length_ang": 1.73, "bond_order": 0.47, "charge": -0.63, "hydrogen_bonds_accepted": 1, "angle_from_the_leaving_atom": 89}, {"atoms": "Si2–F3", "group": "F", "length_ang": 1.656, "bond_order": 0.57, "charge": -0.59, "hydrogen_bonds_accepted": 1, "angle_from_the_leaving_atom": 120}, {"atoms": "Si2–F4", "group": "F", "length_ang": 1.709, "bond_order": 0.5, "charge": -0.66, "hydrogen_bonds_accepted": 0, "angle_from_the_leaving_atom": 91}, {"atoms": "Si2–O6", "group": "OH", "length_ang": 1.691, "bond_order": 0.67, "charge": -0.86, "hydrogen_bonds_accepted": 1, "angle_from_the_leaving_atom": 126}], "imaginary_modes_counted_as_real_per_cm": ["23i"]}, {"point": "saddle 2", "what": "Between the two ends of its descents, Si2–H5 breaks, H14 moves from O9 to O8 and H15 moves from O8 to H5.", "unstable_mode_per_cm": "659i", "that_mode_mostly_changes": ["O8–H15", "H5–H15"], "free_energy_at_25_C_kJ_per_mol": {"ωB97M-V": 64.2, "PBE0-D3(BJ)": 54.6, "r²SCAN-D4": 40.9, "LC-ωPBE-D3(BJ)": 61.9, "CCSD(T)": 74.6, "ωB97M-V in C-PCM": 70.5}, "energy_without_thermal_terms_by_ωB97M-V_kJ_per_mol": 25.3, "centre": "Si2", "centre's_charge": 1.97, "centre's_neighbours": [{"atoms": "Si2–H5", "group": "H₂, which leaves", "length_ang": 1.714, "bond_order": 0.33, "charge": -0.25}, {"atoms": "Si2–F1", "group": "F", "length_ang": 1.626, "bond_order": 0.6, "charge": -0.59, "hydrogen_bonds_accepted": 0, "angle_from_the_leaving_atom": 81}, {"atoms": "Si2–F3", "group": "F", "length_ang": 1.623, "bond_order": 0.6, "charge": -0.6, "hydrogen_bonds_accepted": 0, "angle_from_the_leaving_atom": 87}, {"atoms": "Si2–F4", "group": "F", "length_ang": 1.65, "bond_order": 0.57, "charge": -0.62, "hydrogen_bonds_accepted": 0, "angle_from_the_leaving_atom": 175}, {"atoms": "Si2–O7", "group": "OH", "length_ang": 1.626, "bond_order": 0.79, "charge": -0.93, "hydrogen_bonds_accepted": 0, "angle_from_the_leaving_atom": 88}], "other_changing_bonds": [{"atoms": "H5–H15", "length_ang": 0.94, "bond_order": 0.47}, {"atoms": "O8–H15", "length_ang": 1.315, "bond_order": 0.34}]}, {"point": "the products' complex", "molecules": "SiH₂O₂F₃⁻ + H₃O⁺ + H₂ + H₂O", "free_energy_at_25_C_kJ_per_mol": {"ωB97M-V": -68.5, "PBE0-D3(BJ)": -62.8, "r²SCAN-D4": -81.8, "LC-ωPBE-D3(BJ)": -69.9, "CCSD(T)": -57.3, "ωB97M-V in C-PCM": -60.2}, "energy_without_thermal_terms_by_ωB97M-V_kJ_per_mol": -97.9, "centre": "Si2", "centre's_charge": 2.01, "centre's_neighbours": [{"atoms": "Si2–H5", "group": "H₂, which leaves", "length_ang": 4.199, "bond_order": 0, "charge": 0.01}, {"atoms": "Si2–F1", "group": "F", "length_ang": 1.702, "bond_order": 0.51, "charge": -0.65, "hydrogen_bonds_accepted": 0}, {"atoms": "Si2–F3", "group": "F", "length_ang": 1.686, "bond_order": 0.51, "charge": -0.65, "hydrogen_bonds_accepted": 0}, {"atoms": "Si2–F4", "group": "F", "length_ang": 1.638, "bond_order": 0.6, "charge": -0.6, "hydrogen_bonds_accepted": 0}, {"atoms": "Si2–O6", "group": "OH", "length_ang": 1.677, "bond_order": 0.68, "charge": -0.89, "hydrogen_bonds_accepted": 1}, {"atoms": "Si2–O8", "group": "OH", "length_ang": 1.694, "bond_order": 0.64, "charge": -0.86, "hydrogen_bonds_accepted": 1}]}], "barrier": {"at_25_C_kJ_per_mol": {"ωB97M-V": 64.2, "PBE0-D3(BJ)": 54.6, "r²SCAN-D4": 40.9, "LC-ωPBE-D3(BJ)": 61.9, "CCSD(T)": 74.6, "ωB97M-V in C-PCM": 70.5}, "range_over_the_methods_kJ_per_mol": 33.7, "that_range_as_percent_of_ωB97M-V's_barrier": 52, "by_ωB97M-V_it_runs": "from the separate reactants to saddle 2", "its_parts_by_ωB97M-V_kJ_per_mol": {"energy_in_a_vacuum": 93.1, "the_continuum": -67.7, "zero_point_energy": -2.5, "thermal_enthalpy": -1.0, "minus_T_times_entropy": 42.4}, "the_same_rise_by_the_structures'_B3LYP-D4_kJ_per_mol": 64.4}, "rates": [{"celsius": 25, "barrier_by_ωB97M-V_kJ_per_mol": 64.2, "log10_of_the_rate_per_second_in_pure_water": {"ωB97M-V": 1.5, "PBE0-D3(BJ)": 3.2, "r²SCAN-D4": 5.6, "LC-ωPBE-D3(BJ)": 2.0, "CCSD(T)": -0.3, "ωB97M-V in C-PCM": 0.4}}, {"celsius": 80, "barrier_by_ωB97M-V_kJ_per_mol": 72.7, "log10_of_the_rate_per_second_in_pure_water": {"ωB97M-V": 2.1, "PBE0-D3(BJ)": 3.5, "r²SCAN-D4": 5.6, "LC-ωPBE-D3(BJ)": 2.5, "CCSD(T)": 0.6, "ωB97M-V in C-PCM": 1.2}}, {"celsius": 160, "barrier_by_ωB97M-V_kJ_per_mol": 85.1, "log10_of_the_rate_per_second_in_pure_water": {"ωB97M-V": 2.7, "PBE0-D3(BJ)": 3.9, "r²SCAN-D4": 5.5, "LC-ωPBE-D3(BJ)": 3.0, "CCSD(T)": 1.4, "ωB97M-V in C-PCM": 1.9}}], "another_path": {"mechanism": "associative: the centre takes a new group, and the bond breaks afterwards", "points": ["the reactants' complex", "held point 1", "intermediate 1", {"point": "saddle 3", "what": "Between the two ends of its descents, Si2–H5 breaks, H11 moves from O6 to O8, H14 moves from O8 to O9 and H17 moves from O9 to H5.", "unstable_mode_per_cm": "632i", "that_mode_mostly_changes": ["O9–H17", "H5–H17"], "free_energy_at_25_C_kJ_per_mol": {"ωB97M-V": 67.6, "PBE0-D3(BJ)": 59.1, "r²SCAN-D4": 44.8, "LC-ωPBE-D3(BJ)": 65.2, "CCSD(T)": 78.4, "ωB97M-V in C-PCM": 73.6}, "energy_without_thermal_terms_by_ωB97M-V_kJ_per_mol": 30.0, "centre": "Si2", "centre's_charge": 1.97, "centre's_neighbours": [{"atoms": "Si2–H5", "group": "H₂, which leaves", "length_ang": 1.701, "bond_order": 0.34, "charge": -0.23}, {"atoms": "Si2–F1", "group": "F", "length_ang": 1.622, "bond_order": 0.6, "charge": -0.59, "hydrogen_bonds_accepted": 0, "angle_from_the_leaving_atom": 86}, {"atoms": "Si2–F3", "group": "F", "length_ang": 1.653, "bond_order": 0.57, "charge": -0.62, "hydrogen_bonds_accepted": 0, "angle_from_the_leaving_atom": 174}, {"atoms": "Si2–F4", "group": "F", "length_ang": 1.624, "bond_order": 0.6, "charge": -0.59, "hydrogen_bonds_accepted": 0, "angle_from_the_leaving_atom": 80}, {"atoms": "Si2–O6", "group": "OH", "length_ang": 1.634, "bond_order": 0.76, "charge": -0.91, "hydrogen_bonds_accepted": 1, "angle_from_the_leaving_atom": 87}], "other_changing_bonds": [{"atoms": "H5–H17", "length_ang": 0.93, "bond_order": 0.47}, {"atoms": "O9–H17", "length_ang": 1.329, "bond_order": 0.33}], "other_imaginary_modes_counted_as_real_per_cm": ["51i"]}, "the products' complex"], "barrier_at_25_C_kJ_per_mol": {"ωB97M-V": 67.6, "PBE0-D3(BJ)": 59.1, "r²SCAN-D4": 44.8, "LC-ωPBE-D3(BJ)": 65.2, "CCSD(T)": 78.4, "ωB97M-V in C-PCM": 73.6}}, "other_minima": [{"point": "intermediate 3", "what": "an adduct", "molecules": "SiH₅O₂F₃ + 2 H₂O", "free_energy_at_25_C_kJ_per_mol": {"ωB97M-V": 13.1, "PBE0-D3(BJ)": 19.6, "r²SCAN-D4": 11.8, "LC-ωPBE-D3(BJ)": 12.8, "CCSD(T)": 25.3, "ωB97M-V in C-PCM": 20.7}, "energy_without_thermal_terms_by_ωB97M-V_kJ_per_mol": -43.5, "centre": "Si2", "centre's_charge": 1.74, "centre's_neighbours": [{"atoms": "Si2–H5", "group": "H, which leaves", "length_ang": 1.482, "bond_order": 0.79, "charge": -0.29}, {"atoms": "Si2–F1", "group": "F", "length_ang": 1.677, "bond_order": 0.53, "charge": -0.64, "hydrogen_bonds_accepted": 0, "angle_from_the_leaving_atom": 96}, {"atoms": "Si2–F3", "group": "F", "length_ang": 1.68, "bond_order": 0.53, "charge": -0.64, "hydrogen_bonds_accepted": 0, "angle_from_the_leaving_atom": 96}, {"atoms": "Si2–F4", "group": "F", "length_ang": 1.67, "bond_order": 0.53, "charge": -0.64, "hydrogen_bonds_accepted": 0, "angle_from_the_leaving_atom": 166}, {"atoms": "Si2–O6", "group": "OH₂", "length_ang": 1.953, "bond_order": 0.37, "charge": -0.7, "hydrogen_bonds_accepted": 0, "angle_from_the_leaving_atom": 86}, {"atoms": "Si2–O7", "group": "OH₂", "length_ang": 1.978, "bond_order": 0.35, "charge": -0.69, "hydrogen_bonds_accepted": 0, "angle_from_the_leaving_atom": 86}]}], "ways_into_side_wells": [{"from": "the reactants' complex", "to": "intermediate 3", "point": "saddle 4", "what": "Between the two ends of its descents, Si2–O6 forms and Si2–O7 forms.", "unstable_mode_per_cm": "133i", "that_mode_mostly_changes": ["Si2–O7", "Si2–O6"], "free_energy_at_25_C_kJ_per_mol": {"ωB97M-V": 37.7, "PBE0-D3(BJ)": 48.2, "r²SCAN-D4": 42.8, "LC-ωPBE-D3(BJ)": 41.6, "CCSD(T)": 45.2, "ωB97M-V in C-PCM": 49.1}, "energy_without_thermal_terms_by_ωB97M-V_kJ_per_mol": 4.1, "centre": "Si2", "centre's_charge": 1.78, "centre's_neighbours": [{"atoms": "Si2–H5", "group": "H, which leaves", "length_ang": 1.453, "bond_order": 0.84, "charge": -0.22}, {"atoms": "Si2–F1", "group": "F", "length_ang": 1.631, "bond_order": 0.59, "charge": -0.6, "hydrogen_bonds_accepted": 0, "angle_from_the_leaving_atom": 103}, {"atoms": "Si2–F3", "group": "F", "length_ang": 1.628, "bond_order": 0.59, "charge": -0.6, "hydrogen_bonds_accepted": 0, "angle_from_the_leaving_atom": 104}, {"atoms": "Si2–F4", "group": "F", "length_ang": 1.621, "bond_order": 0.61, "charge": -0.59, "hydrogen_bonds_accepted": 0, "angle_from_the_leaving_atom": 145}, {"atoms": "Si2–O6", "group": "OH₂", "length_ang": 2.356, "bond_order": 0.18, "charge": -0.7, "hydrogen_bonds_accepted": 1, "angle_from_the_leaving_atom": 76}, {"atoms": "Si2–O7", "group": "OH₂", "length_ang": 2.319, "bond_order": 0.2, "charge": -0.69, "hydrogen_bonds_accepted": 1, "angle_from_the_leaving_atom": 77}]}], "net_reaction": {"about": "That bond's reaction with the neutral reagent, between separate molecules in the continuum with no explicit water, each at 1 mol/L but for water, which is pure. Against eight measured equilibria, ωB97M-V's net reactions are 28 kJ/mol (109%) too favourable for the four in which HF replaces a borate's OH, and 6 (47%) off on average for the rest.", "smiles": "F[SiH](F)F + O >> O[Si](F)(F)F + [H][H]", "free_energy_at_25_C_kJ_per_mol": {"ωB97M-V": -84.9, "PBE0-D3(BJ)": -79.1, "r²SCAN-D4": -93.1, "LC-ωPBE-D3(BJ)": -80.9, "CCSD(T)": -85.4, "ωB97M-V in C-PCM": -92.8}, "energy_without_thermal_terms_by_ωB97M-V_kJ_per_mol": -71.4}, "other_saddles_or_held_points": {"about": "These are the structures' own B3LYP-D4 energies, with no thermal terms, above the reactants' complex. None is on the paths above.", "list": [{"between": ["intermediate 3", "an adduct"], "is_a_saddle": true, "energy_kJ_per_mol": 30.1, "changing_bonds_ang": ["O–H 2.22", "O–H 1.08", "O–H 1.40"]}, {"between": ["the products' complex", "intermediate 3"], "is_a_saddle": true, "energy_kJ_per_mol": 52.7, "changing_bonds_ang": ["Si–H 1.68", "H–H 0.93", "O–H 1.33"]}]}, "starts_in_the_search": 8530, "series": ["Si–H, with F or SiH₃ on the centre, in which what changes is the number of SiH₃ groups on the centre", "Si–H, with F or GeH₃ on the centre, in which what changes is the number of GeH₃ groups on the centre", "Si–H, with H or F on the centre, in which what changes is the number of F groups on the centre", "Si–H, with OH or F on the centre, in which what changes is the number of F groups on the centre", "SiF₃–H with each etchant"], "structures_ang": {"the separate cluster": ["F 0.373 0.814 1.287", "Si -0.049 0.029 -0.030", "F 1.242 -0.058 -0.954", "F -0.407 -1.457 0.408", "H -1.159 0.673 -0.711"], "the reactants' complex": ["F 0.976 -0.442 3.748", "Si 0.906 -0.283 2.165", "F 1.792 -1.452 1.552", "F 1.636 1.085 1.815", "H -0.464 -0.314 1.688", "O 1.394 0.002 -1.543", "O -2.271 0.266 -0.356", "O -0.562 -1.818 -0.920", "O -0.237 2.068 -0.781", "H 0.455 1.399 -1.006", "H 0.772 -0.741 -1.342", "H -1.605 0.986 -0.491", "H -2.960 0.431 -1.018", "H -0.885 -2.323 -1.681", "H 2.229 -0.230 -1.109", "H 0.083 2.506 0.022", "H -1.260 -1.140 -0.744"], "held point 1": ["F -2.635 -3.012 -0.587", "Si -1.249 -2.230 -0.510", "F -1.612 -0.684 -0.455", "F -0.596 -2.621 0.886", "H -0.397 -2.562 -1.638", "O 0.652 1.648 -1.614", "O -0.731 2.304 0.669", "O 0.580 0.318 2.048", "O 1.663 -0.550 -0.321", "H 0.014 1.422 -2.307", "H 0.105 1.960 -0.850", "H -0.304 1.629 1.254", "H -0.495 3.161 1.054", "H -0.008 -0.378 2.376", "H 1.018 -0.071 1.250", "H 1.365 0.217 -0.872", "H 2.630 -0.552 -0.384"], "intermediate 1": ["F 1.795 2.346 -0.802", "Si 1.841 0.884 -1.662", "F 3.386 0.618 -1.183", "F 1.783 -0.634 -2.416", "H 1.575 1.575 -2.934", "O -1.966 -0.956 1.794", "O 0.612 0.311 -0.592", "O -0.594 1.403 1.339", "O -0.580 -1.906 -0.407", "H -2.934 -0.896 1.740", "H -1.791 -1.431 2.623", "H 0.174 -0.629 -0.622", "H 0.191 0.851 0.187", "H -0.030 1.638 2.092", "H -1.119 0.618 1.632", "H -1.176 -2.111 -1.145", "H -1.166 -1.680 0.355"], "saddle 1": ["F 1.969 -1.849 -0.763", "Si 0.304 -1.507 -0.849", "F -1.378 -1.126 -0.916", "F -0.021 -2.699 0.232", "H 0.288 -1.789 -2.294", "O 2.980 0.835 0.570", "O 0.587 0.029 -0.176", "O -3.138 0.287 0.575", "O -0.948 1.696 0.650", "H 3.262 1.623 0.079", "H 3.672 0.176 0.397", "H -0.201 0.867 0.211", "H 1.526 0.290 0.074", "H -3.377 -0.127 1.420", "H -2.650 -0.402 0.075", "H -1.015 2.436 0.023", "H -1.861 1.259 0.690"], "intermediate 2": ["F -1.570 0.264 0.860", "Si -0.264 -0.090 1.938", "F 0.426 1.362 1.538", "F 1.032 -0.421 3.002", "H -1.226 -0.176 3.050", "O 0.188 -1.359 0.917", "O 1.644 1.525 -1.075", "O 0.478 -0.709 -1.588", "O -1.939 0.082 -1.825", "H 1.358 1.658 -0.151", "H 0.949 -1.867 1.238", "H 2.614 1.486 -1.039", "H 1.001 0.168 -1.473", "H -0.486 -0.432 -1.825", "H 0.396 -1.070 -0.641", "H -2.016 0.173 -0.849", "H -2.586 -0.595 -2.077"], "saddle 2": ["F -0.587 -2.563 1.966", "Si -1.285 -1.665 0.806", "F -2.230 -0.465 1.358", "F -2.543 -2.711 0.593", "H 0.058 -0.656 1.146", "O 1.351 -0.288 -1.663", "O -0.786 -1.708 -0.741", "O 0.052 1.577 1.431", "O 0.601 2.288 -1.029", "H -0.847 1.873 1.656", "H 2.180 -0.522 -1.215", "H 0.934 1.417 -1.352", "H 0.004 -1.183 -1.021", "H 0.247 1.934 0.504", "H -0.001 0.273 1.271", "H 1.349 2.899 -1.113", "H 1.504 -0.501 -2.598"], "the products' complex": ["F 2.538 0.693 -0.395", "Si 1.128 1.313 0.331", "F -0.267 1.958 1.023", "F 1.929 2.704 0.657", "H 0.803 -2.368 -1.664", "O 1.087 0.067 1.454", "O -1.343 -1.203 1.303", "O 0.274 1.149 -1.123", "O -1.954 -0.088 -0.840", "H 1.811 -0.571 1.368", "H -0.460 -0.792 1.493", "H -1.921 -0.943 2.039", "H 0.792 0.770 -1.850", "H -1.091 0.442 -1.037", "H 0.509 -1.776 -1.287", "H -2.064 -0.748 -1.549", "H -1.770 -0.607 0.076"], "saddle 3": ["F -0.401 1.638 -1.677", "Si -0.020 1.564 -0.102", "F 1.488 2.207 -0.312", "F -0.545 2.809 0.798", "H -1.630 1.076 0.152", "O 0.427 0.149 0.581", "O 2.987 -0.359 1.129", "O -0.580 -2.290 -0.292", "O -2.609 -0.703 -0.832", "H 3.383 0.321 1.699", "H -0.130 -1.512 0.112", "H 1.402 0.013 0.761", "H -2.666 -0.552 -1.791", "H -1.928 -1.433 -0.698", "H -0.720 -2.914 0.437", "H 3.545 -0.364 0.335", "H -2.001 0.351 -0.298"], "intermediate 3": ["F 2.524 -0.514 1.906", "Si 1.705 -0.549 0.443", "F 2.292 -2.056 -0.010", "F 0.319 -1.197 1.113", "H 2.704 0.236 -0.320", "O 0.884 1.166 0.893", "O 0.639 -0.523 -1.224", "O -1.700 1.433 0.730", "O -2.026 -0.679 -1.026", "H 1.273 1.931 0.439", "H -2.153 1.273 1.572", "H -2.534 -0.558 -1.844", "H 0.853 0.192 -1.845", "H -1.964 0.687 0.143", "H -0.126 1.271 0.857", "H -2.333 -1.523 -0.655", "H -0.357 -0.589 -1.172"], "saddle 4": ["F 1.112 -1.530 1.284", "Si 0.316 -0.784 0.073", "F 0.335 -1.962 -1.051", "F -1.199 -0.968 0.620", "H 1.294 0.174 -0.412", "O 0.089 1.036 1.552", "O -0.873 0.451 -1.488", "O 1.257 0.281 4.054", "O -0.532 -0.900 -4.003", "H -0.827 1.298 1.741", "H 0.865 0.517 3.188", "H -0.662 -0.427 -3.156", "H -0.544 1.360 -1.596", "H 1.569 -0.628 3.933", "H 0.530 1.847 1.246", "H -0.904 -0.308 -4.672", "H -1.825 0.542 -1.314"]}, "run_times": ["search by a learned potential (OrbMol-v2) plus a model of solvation, 3 runs (12 to 17 atoms): 147 to 1,355 s each on 16 vCPUs (AMD EPYC).", "convergence of saddles, with the descents to their ends, by B3LYP-D4 in C-PCM water, in PySCF, 9 runs (17 atoms): 275 to 740 s each on 4 vCPUs (AMD EPYC, Intel Xeon).", "relaxation of the lowest candidates by B3LYP-D4 in C-PCM water, in PySCF, 11 runs (2 to 17 atoms): 12 to 406 s each on 4 vCPUs (AMD EPYC, Intel Xeon).", "vibrations by B3LYP-D4 in C-PCM water, in PySCF, 10 runs (17 atoms): 143 to 301 s each on 16 vCPUs (AMD EPYC, Intel Xeon).", "def2-TZVPD single points in PySCF, in four functionals in SMD water, and in ωB97M-V also in C-PCM and a vacuum, 21 runs (2 to 17 atoms): 5 to 345 s each on 4 vCPUs (AMD EPYC, Intel Xeon).", "search by a learned potential (OrbMol-v2) plus a model of solvation, 4 runs (2 to 6 atoms): 10 to 93 s each on 4 vCPUs (AMD EPYC).", "vibrations by B3LYP-D4 in C-PCM water, in PySCF, 5 runs (2 to 12 atoms): 4 to 235 s each on 4 vCPUs (AMD EPYC, Intel Xeon)."]}